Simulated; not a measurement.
{"formula": "C5H4N2O3S2", "space_group": "P-1", "property": "electric field gradients and quadrupole couplings", "method": {"name": "r²SCAN+rVV10", "program": "dft", "known_error": "In our tests on 74 crystals, 83 quadrupole couplings of various elements lay typically 10% from the measured ones, and within 25% four times in five, though small ones can be far off."}, "notes": ["The gradients are for atoms at rest. Vzz is the tensor's principal value of largest size. A coupling is the size of eQVzz/h, for the isotope's tabulated quadrupole moment Q (Stone, IAEA, INDC(NDS)-0833, 2021). A site's number counts its element's sites in the structure's order.", "Our tests had no ²H, and no ¹⁴N in a molecule. Where water or a CH₃, NH₃ or NH₄ group turns, a measured coupling is an average, and can be far smaller.", "The remaining notes are on the crystal's structure and ground state.", "In a crystal of molecules, the gap in r²SCAN+rVV10 was typically 35 to 45% narrower than by G₀W₀ in our tests."], "caution": "Some of these results are doubtful; see the notes after them.", "structure": {"cell": {"a": 5.737, "b": 7.32, "c": 8.914, "alpha": 103.13, "beta": 101.35, "gamma": 104.05}, "sites": [["C", "2i", 0.0037, 0.2694, 0.1409], ["C", "2i", 0.014, 0.5382, 0.7662], ["C", "2i", 0.1105, 0.6548, 0.2567], ["C", "2i", 0.2286, 0.3403, 0.5817], ["C", "2i", 0.3239, 0.7435, 0.1962], ["H", "2i", 0.1733, 0.1336, -0.008], ["H", "2i", 0.2862, 0.3961, 0.0558], ["H", "2i", 0.3728, 0.0296, 0.3332], ["H", "2i", 0.4323, -0.0015, 0.7912], ["O", "2i", 0.1469, 0.8832, 0.8542], ["O", "2i", 0.3561, 0.2884, 0.4965], ["O", "2i", 0.4052, 0.6432, 0.1], ["N", "2i", 0.1692, 0.2665, 0.0572], ["N", "2i", 0.4235, 0.9395, 0.25], ["S", "2i", 0.0025, 0.8253, 0.3698], ["S", "2i", 0.2551, 0.5857, 0.6754]], "relaxed_in": "r²SCAN+rVV10", "starting_structure": "a measured one from the Crystallography Open Database"}, "values": {"sites": {"C1": {"Vzz_1e21_V_per_m2": 3.0, "asymmetry": 0.1}, "C2": {"Vzz_1e21_V_per_m2": -1.68, "asymmetry": 0.14}, "C3": {"Vzz_1e21_V_per_m2": -1.55, "asymmetry": 0.42}, "C4": {"Vzz_1e21_V_per_m2": -2.24, "asymmetry": 0.96}, "C5": {"Vzz_1e21_V_per_m2": 3.01, "asymmetry": 0.18}, "H1": {"Vzz_1e21_V_per_m2": 3.05, "asymmetry": 0.16, "isotope": "2H", "quadrupole_coupling_size_MHz": 0.211, "highest_NQR_line_MHz": 0.166}, "H2": {"Vzz_1e21_V_per_m2": 2.82, "asymmetry": 0.16, "isotope": "2H", "quadrupole_coupling_size_MHz": 0.195, "highest_NQR_line_MHz": 0.154}, "H3": {"Vzz_1e21_V_per_m2": 3.44, "asymmetry": 0.19, "isotope": "2H", "quadrupole_coupling_size_MHz": 0.238, "highest_NQR_line_MHz": 0.19}, "H4": {"Vzz_1e21_V_per_m2": 3.15, "asymmetry": 0.18, "isotope": "2H", "quadrupole_coupling_size_MHz": 0.218, "highest_NQR_line_MHz": 0.173}, "O1": {"Vzz_1e21_V_per_m2": -12.8, "asymmetry": 0.68, "isotope": "17O", "quadrupole_coupling_size_MHz": 7.91, "highest_NQR_line_MHz": 2.21}, "O2": {"Vzz_1e21_V_per_m2": -12.7, "asymmetry": 0.36, "isotope": "17O", "quadrupole_coupling_size_MHz": 7.89, "highest_NQR_line_MHz": 2.31}, "O3": {"Vzz_1e21_V_per_m2": -14.0, "asymmetry": 0.43, "isotope": "17O", "quadrupole_coupling_size_MHz": 8.64, "highest_NQR_line_MHz": 2.51}, "N1": {"Vzz_1e21_V_per_m2": -4.74, "asymmetry": 0.69, "Vzz_axis": "at 89° to the line to its nearest atom, an H", "isotope": "14N", "quadrupole_coupling_size_MHz": 2.34, "highest_NQR_line_MHz": 2.16}, "N2": {"Vzz_1e21_V_per_m2": -6.53, "asymmetry": 0.33, "Vzz_axis": "at 89° to the line to its nearest atom, an H", "isotope": "14N", "quadrupole_coupling_size_MHz": 3.23, "highest_NQR_line_MHz": 2.69}, "S1": {"Vzz_1e21_V_per_m2": 17.2, "asymmetry": 0.75, "isotope": "33S", "quadrupole_coupling_size_MHz": 28.9, "highest_NQR_line_MHz": 15.8}, "S2": {"Vzz_1e21_V_per_m2": 17.6, "asymmetry": 0.76, "isotope": "33S", "quadrupole_coupling_size_MHz": 29.5, "highest_NQR_line_MHz": 16.1}}}, "ground_state": {"method": "r²SCAN+rVV10", "program": "dft", "energy_above_hull_meV_per_atom": 160, "magnetic_order": "none"}, "notes_on_the_results": {"notes": ["By Löwdin's projections, N1's p orbital along the axis of Vzz holds 1.57 electrons, and the two across it 1.31 each on average; N2's p orbital along the axis of Vzz holds 1.63 electrons, and the two across it 1.30 each on average. These counts move charge from anions to cations, so they compare only between sites with like neighbours, and to about 0.03 electron. In our tests such counts followed large changes of a gradient, but not always those of about 10%.", "Where the asymmetry is near 1, Vzz's sign and axis say little.", "The remaining notes are on the crystal's structure and ground state.", "Its volume ends 6% smaller than in the measured structure from which it began. The calculation leaves out thermal and zero-point expansion."]}, "run_times": {"this_property": ["r²SCAN+rVV10 single point with electric field gradients (32 atoms, 128 k-points): 21 s on 16 vCPUs (Intel Xeon).", "r²SCAN+rVV10 single point (32 atoms, 128 k-points): 21 s on 16 vCPUs (AMD EPYC).", "Together these used 11 vCPU-minutes."]}}